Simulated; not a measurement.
{"material": "amorphous SiO₂/largely crystalline HfO₂ with an oxide layer of 75% Gd and 25% Zr", "family": "dipole layers between amorphous silica and largely crystalline hafnia", "design": {"dopant": "Zr", "codopant": "Gd", "share": 75}, "added_cations_1e14_per_cm2": {"Gd": 5.44, "Zr": 1.81}, "method": "Learned potentials made this structure. NEP89 quenched the two films, and PET-MAD relaxed them, and then, with every mass set to 25 u, melted the middle of the stack at 5000 K, held it at 3200 K for 4.5 ps, cooled it to 1400 K in 9 ps and then to 100 K, and relaxed it. r²SCAN in VASP at 420 eV (PAW, Γ point, dipole correction) then relaxed it for up to 12 steps, towards 0.12 eV/Å. Atoms tagged 0 stayed where the potentials put them, and those tagged 2 moved as one body. A threshold shift is the vacuum step of a blank, which is the same stack with a layer of HfO₂, less this stack's. The learned potential is poor for open 4f shells, so it melted Y in place of Gd, and only the DFT relaxation tells the two apart. There Gd is trivalent, with its 4f electrons held in the core, so their levels are left out of the gap. Our DFT code has no PAW file of Eu, Gd or Yb with 4f in the core, so VASP calculated these cells. The undoped ones are our DFT code's.", "check_against_measurements": "This method missed its check: for six elements, differences between mean shifts were 0.32 V off, where 0.25 was allowed and predicting no change gives 0.44. That supports a large change's direction, and not its size. The other quantities are unchecked. Measured with Gd alone, in other stacks: about −0.35 V from a cap of unknown dose, though +0.11 V without the gate's silicon overlayer (Caraveo-Frescas et al., Applied Physics Letters, 2012). No measured shift was compared for Zr.", "limits": "There is no silicon channel, gate metal or fixed charge, and the layer was put at the interface by hand. The potentials have no explicit long-range electrostatics. PET-MAD's energies favour large dipoles more than r²SCAN's do, so it probably exaggerates differences between layers. The slab's free faces can set its gap. The melt's height is fixed by an assumed volume for each oxide, which the added thickness mostly repeats.", "note": "This is one small glass. Its step scatters from glass to glass by 0.6 to 1.2 V, depending on the layer, so only the mean of many is a prediction. A state's shares are of its weight inside VASP's PAW spheres, and another division would give other shares.", "zero_of_the_shifts": "The blank only adds HfO₂ to HfO₂, which should shift nothing, yet its vacuum step lies 0.26 ± 0.05 V from that of the stack with no layer, for an unknown cause. So the zero of these shifts is unsure by about that much, and those from the blank were mostly more negative than the measured ones. This layer's mean shift is negative from the blank and positive from the stack with no layer, so the calculation doesn't show which way it moves a threshold.", "threshold_shift_of_all_cells_V": {"mean": -0.244, "standard_error": 0.07, "cells": 128, "mean_from_the_stack_with_no_layer": 0.021}, "r2SCAN": {"vacuum_step_hafnia_less_silica_eV": -0.616, "slab_gap_eV": 4.198, "highest_filled_state_shares": {"Si": 0.0, "O": 0.91, "Hf": 0.07, "Gd": 0.02, "Zr": 0.0}, "lowest_empty_state_shares": {"Si": 0.0, "O": 0.14, "Hf": 0.67, "Gd": 0.09, "Zr": 0.1}, "threshold_shift_V": -0.651, "largest_force_left_eV_per_angstrom": 0.145, "dopants": {"Gd": {"effective_coordination_number": 4.86, "oxygen_bond_angstrom": 2.281, "share_of_its_oxygens_on_Si": 0.32, "share_of_its_oxygens_on_Hf": 0.75}, "Zr": {"effective_coordination_number": 5.15, "oxygen_bond_angstrom": 2.062, "share_of_its_oxygens_on_Si": 0.55, "share_of_its_oxygens_on_Hf": 0.64}}, "Si_O_Si_bridges": 42, "oxygens_on_one_Si": 12, "O_O_bonds": 0}, "structure_from_the_learned_potentials": {"cell_angstrom": [10.5, 10.5, 29.0], "elements": "Si O Si O O O O O O Si O O Si O O O Si O O O Si O O O Si O O O O O Si O Si Si Si Si Si Si O O O O O Si Si O O O Si O O Si O Si Si O O Si O Si O O O O Si O O O O O Si O O O O Hf O O O O Hf O O Hf O Hf Hf O O O O O Hf O Hf O Hf O Hf Hf Hf O Hf O Hf O Hf O Hf O O Hf O O Hf O Hf O O O O O O Hf Hf Hf Hf O O O O Hf O O O O O O O O O Hf O O Gd O O O O Gd O Gd O O O O Zr Gd O Zr O Gd O Gd O", "tags": "110101100111101110000000111110101111000111001001001010011001101110010001122221121222121211112112111212122211222112112211121112211222222211112212111111111111111111111", "positions_angstrom": [[0.687, 10.498, 12.831], [1.338, 1.026, 11.713], [9.562, 9.841, 6.38], [1.11, 7.19, 10.258], [8.583, 8.67, 5.772], [9.761, 3.879, 12.819], [1.404, 8.933, 15.375], [3.155, 3.699, 7.935], [9.185, 4.072, 5.675], [2.177, 6.091, 10.816], [3.163, 8.791, 10.358], [2.566, 9.311, 12.973], [7.771, 7.423, 9.473], [2.905, 9.26, 7.668], [1.422, 10.465, 9.404], [5.242, 2.059, 10.584], [2.882, 9.839, 9.159], [1.441, 1.63, 7.371], [7.373, 2.01, 5.855], [2.531, 6.176, 7.385], [7.741, 3.559, 6.306], [5.068, 5.57, 7.665], [2.299, 7.861, 5.444], [6.284, 1.317, 8.126], [2.865, 9.034, 14.656], [1.297, 2.633, 9.629], [9.112, 8.229, 10.038], [6.901, 3.993, 10.52], [6.272, 6.775, 13.313], [8.574, 0.166, 7.397], [6.419, 7.963, 12.257], [7.752, 3.458, 7.962], [3.457, 8.445, 11.894], [5.596, 0.878, 9.522], [6.155, 2.988, 11.567], [0.754, 1.202, 10.198], [7.122, 0.737, 6.87], [2.515, 6.272, 5.767], [0.587, 4.054, 7.39], [3.61, 10.446, 15.087], [4.989, 8.765, 12.212], [3.31, 5.594, 9.772], [2.121, 0.061, 5.467], [1.067, 1.28, 5.802], [8.043, 4.31, 9.396], [4.037, 5.784, 5.29], [10.129, 0.573, 5.467], [9.651, 1.022, 10.303], [3.575, 5.255, 8.219], [0.416, 9.106, 6.892], [5.072, 2.147, 15.258], [7.108, 8.424, 6.471], [9.475, 4.177, 10.184], [5.492, 5.781, 6.104], [1.964, 9.177, 6.342], [6.72, 7.514, 10.707], [4.121, 0.342, 9.205], [1.657, 3.068, 8.107], [7.347, 8.009, 8.03], [10.142, 4.782, 11.584], [7.995, 5.884, 9.059], [6.373, 9.893, 6.312], [1.877, 4.359, 17.986], [1.304, 4.869, 11.403], [10.296, 7.74, 11.071], [0.985, 2.749, 5.093], [1.237, 5.369, 5.219], [6.679, 10.425, 10.26], [6.233, 7.219, 5.838], [6.572, 4.59, 5.778], [0.334, 4.105, 5.79], [3.088, 6.818, 12.015], [9.567, 4.17, 19.242], [2.334, 8.139, 22.087], [0.571, 3.206, 23.902], [4.083, 7.025, 22.374], [5.829, 5.619, 21.888], [0.825, 2.024, 20.213], [7.287, 9.634, 19.095], [7.587, 0.399, 23.839], [5.514, 8.83, 19.156], [4.079, 3.21, 23.9], [0.578, 0.396, 23.845], [4.077, 1.774, 22.375], [9.139, 6.75, 17.693], [0.583, 7.022, 22.38], [9.358, 2.286, 19.612], [7.575, 3.208, 23.898], [8.326, 0.788, 15.428], [0.268, 2.72, 15.787], [1.001, 9.524, 19.693], [3.674, 7.66, 14.681], [9.326, 4.358, 23.475], [1.645, 7.53, 17.756], [5.589, 2.614, 19.386], [2.322, 0.362, 21.89], [5.75, 5.766, 19.682], [9.642, 9.443, 16.562], [7.805, 0.02, 17.375], [2.325, 4.357, 23.475], [0.152, 7.54, 16.375], [5.827, 2.89, 22.08], [6.026, 3.553, 16.453], [4.076, 5.649, 23.841], [0.573, 1.772, 22.373], [4.089, 8.457, 23.902], [1.516, 4.209, 16.08], [7.77, 3.886, 15.689], [5.828, 4.359, 23.469], [7.583, 8.458, 23.9], [5.834, 8.142, 22.078], [9.356, 6.071, 19.544], [0.633, 6.72, 20.254], [9.326, 5.618, 21.894], [2.277, 0.496, 19.681], [9.007, 7.492, 14.98], [9.336, 9.61, 23.471], [9.337, 8.14, 22.086], [5.082, 9.776, 17.54], [9.412, 1.172, 18.033], [7.47, 2.092, 20.229], [0.588, 8.455, 23.907], [4.14, 7.026, 20.164], [2.151, 7.948, 19.537], [8.474, 9.374, 14.642], [7.578, 1.774, 22.369], [5.836, 9.607, 23.47], [6.478, 1.581, 17.623], [7.071, 9.008, 15.98], [5.83, 0.365, 21.888], [7.574, 5.651, 23.847], [7.583, 7.025, 22.374], [4.08, 0.399, 23.843], [2.324, 2.886, 22.09], [9.332, 0.365, 21.884], [2.319, 5.614, 21.892], [5.924, 7.128, 18.173], [5.474, 5.359, 15.83], [3.61, 9.471, 19.696], [4.475, 4.247, 20.046], [0.577, 5.647, 23.852], [2.334, 9.608, 23.475], [2.392, 0.814, 17.654], [9.325, 2.892, 22.082], [8.98, 2.68, 14.424], [2.948, 3.93, 14.655], [0.215, 9.02, 12.014], [1.314, 0.745, 14.144], [0.689, 5.84, 15.547], [2.354, 4.03, 19.96], [4.369, 2.756, 17.74], [4.422, 5.748, 13.979], [9.722, 6.387, 11.787], [9.551, 0.318, 13.162], [7.554, 6.616, 20.256], [5.115, 3.564, 12.675], [4.348, 0.905, 16.798], [7.246, 6.779, 16.242], [3.902, 1.746, 20.23], [8.198, 0.337, 11.47], [6.491, 4.293, 18.463], [0.604, 0.56, 16.315], [7.536, 9.124, 12.718], [3.559, 2.109, 13.732], [7.322, 1.992, 12.237]]}, "structure_after_r2SCAN": {"cell_angstrom": [10.5, 10.5, 29.0], "elements": "Si O Si O O O O O O Si O O Si O O O Si O O O Si O O O Si O O O O O Si O Si Si Si Si Si Si O O O O O Si Si O O O Si O O Si O Si Si O O Si O Si O O O O Si O O O O O Si O O O O Hf O O O O Hf O O Hf O Hf Hf O O O O O Hf O Hf O Hf O Hf Hf Hf O Hf O Hf O Hf O Hf O O Hf O O Hf O Hf O O O O O O Hf Hf Hf Hf O O O O Hf O O O O O O O O O Hf O O Gd O O O O Gd O Gd O O O O Zr Gd O Zr O Gd O Gd O", "tags": "110101100111101110000000111110101111000111001001001010011001101110010001122221121222121211112112111212122211222112112211121112211222222211112212111111111111111111111", "positions_angstrom": [[0.56, 10.455, 12.688], [1.274, 1.004, 11.658], [9.562, 9.841, 6.38], [1.182, 7.191, 10.234], [8.583, 8.67, 5.772], [9.83, 3.8, 12.741], [1.648, 8.74, 15.292], [3.155, 3.699, 7.935], [9.185, 4.072, 5.675], [2.218, 6.067, 10.799], [3.323, 8.76, 10.269], [2.776, 9.246, 12.836], [7.876, 7.361, 9.405], [2.905, 9.26, 7.668], [1.4, 10.392, 9.411], [5.243, 2.154, 10.502], [2.885, 9.838, 9.151], [1.441, 1.63, 7.371], [7.373, 2.01, 5.855], [2.531, 6.176, 7.385], [7.741, 3.559, 6.306], [5.068, 5.57, 7.665], [2.299, 7.861, 5.444], [6.284, 1.317, 8.126], [3.04, 8.935, 14.49], [1.305, 2.604, 9.617], [9.185, 8.223, 9.971], [6.966, 4.085, 10.445], [6.528, 6.63, 13.343], [8.574, 0.166, 7.397], [6.603, 7.77, 12.212], [7.752, 3.458, 7.962], [3.622, 8.346, 11.793], [5.512, 0.915, 9.484], [6.238, 3.042, 11.45], [0.718, 1.172, 10.132], [7.122, 0.737, 6.87], [2.515, 6.272, 5.767], [0.587, 4.054, 7.39], [3.721, 10.398, 14.87], [5.167, 8.529, 12.11], [3.35, 5.574, 9.764], [2.121, 0.061, 5.467], [1.067, 1.28, 5.802], [8.134, 4.324, 9.336], [4.037, 5.784, 5.29], [10.129, 0.573, 5.467], [9.612, 0.971, 10.144], [3.575, 5.255, 8.219], [0.416, 9.106, 6.892], [5.399, 1.895, 15.05], [7.108, 8.424, 6.471], [9.545, 4.119, 10.125], [5.492, 5.781, 6.104], [1.964, 9.177, 6.342], [6.877, 7.28, 10.671], [4.001, 0.484, 9.175], [1.657, 3.068, 8.107], [7.347, 8.009, 8.03], [10.193, 4.727, 11.527], [8.202, 5.872, 8.892], [6.373, 9.893, 6.312], [2.111, 4.18, 17.738], [1.346, 4.84, 11.354], [10.338, 7.694, 11.023], [0.985, 2.749, 5.093], [1.237, 5.369, 5.219], [6.492, 10.365, 10.229], [6.233, 7.219, 5.838], [6.572, 4.59, 5.778], [0.334, 4.105, 5.79], [3.162, 6.755, 11.963], [9.875, 3.766, 18.926], [2.629, 7.632, 21.773], [0.866, 2.699, 23.588], [4.378, 6.518, 22.06], [6.124, 5.112, 21.574], [1.107, 1.53, 19.919], [7.497, 9.216, 18.845], [7.882, -0.108, 23.525], [5.748, 8.385, 18.782], [4.374, 2.703, 23.586], [0.872, -0.11, 23.531], [4.372, 1.268, 22.062], [9.457, 6.357, 17.37], [0.878, 6.516, 22.066], [9.655, 1.926, 19.402], [7.87, 2.701, 23.584], [8.555, 0.523, 15.298], [0.439, 2.529, 15.695], [1.282, 9.052, 19.327], [3.907, 7.601, 14.536], [9.62, 3.851, 23.161], [1.949, 7.089, 17.444], [5.922, 2.2, 19.179], [2.616, -0.145, 21.576], [6.063, 5.359, 19.387], [9.814, 9.118, 16.402], [8.003, -0.353, 17.172], [2.62, 3.85, 23.162], [0.407, 7.279, 16.128], [6.122, 2.383, 21.766], [6.212, 3.326, 16.287], [4.37, 5.142, 23.528], [0.868, 1.265, 22.059], [4.384, 7.951, 23.588], [1.697, 4.008, 15.871], [7.939, 3.848, 15.505], [6.123, 3.852, 23.156], [7.878, 7.951, 23.586], [6.128, 7.635, 21.765], [9.651, 5.662, 19.209], [0.892, 6.301, 19.958], [9.621, 5.111, 21.581], [2.569, -0.009, 19.432], [9.344, 7.289, 14.665], [9.631, 9.104, 23.157], [9.631, 7.633, 21.773], [5.332, 9.44, 17.23], [9.576, 0.83, 17.832], [7.773, 1.669, 19.965], [0.883, 7.948, 23.594], [4.427, 6.564, 19.847], [2.424, 7.453, 19.224], [8.708, 9.151, 14.454], [7.873, 1.267, 22.055], [6.131, 9.1, 23.156], [6.664, 1.22, 17.424], [7.313, 8.695, 15.702], [6.125, -0.142, 21.574], [7.869, 5.144, 23.533], [7.878, 6.518, 22.061], [4.374, -0.108, 23.53], [2.619, 2.379, 21.776], [9.626, -0.142, 21.57], [2.614, 5.107, 21.578], [6.237, 6.698, 17.857], [5.563, 5.065, 15.685], [3.872, 8.985, 19.381], [4.836, 3.814, 19.813], [0.872, 5.14, 23.538], [2.629, 9.101, 23.162], [2.686, 0.529, 17.483], [9.62, 2.386, 21.768], [9.176, 2.488, 14.338], [3.141, 3.673, 14.51], [0.248, 8.92, 12.036], [1.141, 0.432, 14.08], [1.01, 5.649, 15.193], [2.749, 3.476, 19.596], [4.611, 2.501, 17.533], [4.517, 5.614, 13.894], [9.743, 6.329, 11.686], [9.455, 0.331, 12.893], [7.864, 6.174, 19.956], [5.26, 3.619, 12.597], [4.61, 0.647, 16.599], [7.547, 6.362, 15.811], [4.215, 1.286, 19.921], [8.138, 0.271, 11.295], [6.819, 3.871, 18.238], [0.77, 0.298, 16.265], [7.68, 8.984, 12.561], [3.877, 1.957, 13.529], [7.337, 1.957, 12.05]]}, "run_times": ["melt and quench of 2 cells with the learned potential PET-MAD, 64 runs (165 atoms): 2,067 to 12,737 s each on 4 vCPUs (AMD EPYC, Intel Xeon).", "r²SCAN relaxation in VASP, 128 runs (165 atoms): 1,001 to 4,158 s each on 16 vCPUs (AMD EPYC, Intel Xeon).", "HSE06 single point in VASP, 4 runs (165 atoms): 1,374 to 1,859 s each on 16 vCPUs (AMD EPYC, Intel Xeon)."]}